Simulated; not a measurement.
{"formula": "Ta3Nb5", "space_group": "P4/mmm", "property": "plasma frequency and Fermi velocity", "method": {"name": "r²SCAN", "program": "The DFT code and BoltzTraP2 26.3.1", "known_error": "In our tests on 28 metals, its plasma frequencies missed the measured ones by 13% in the median and were mostly too high, most of all in the magnets Fe and FeSn, at 1.7 and 2.6 times the measured."}, "notes": ["BoltzTraP2 interpolated the bands from 2310 irreducible k-points. The sums over the Fermi surface are at 300 K, without spin–orbit coupling. The plasma frequency is Drude's, unscreened. All electrons are taken to have one mean free path λ, which isn't calculated. Correlations that make electrons heavier are left out."], "values": {"plasma_frequency_eV": 8.12, "rms_fermi_velocity_1e5_m_per_s": 5.81, "resistivity_times_mean_free_path_1e-16_ohm_m2": 4.58, "lowest_plasma_frequency_eV": 7.76, "highest_plasma_frequency_eV": 8.3, "resistivity_times_mean_free_path_along_best_axis_1e-16_ohm_m2": 4.31, "resistivity_times_mean_free_path_along_worst_axis_1e-16_ohm_m2": 5.25}, "structure": {"cell": {"a": 3.303, "c": 13.227}, "sites": [["Ta", "1a", 0, 0, 0], ["Ta", "2h", 0.5, 0.5, 0.3753], ["Nb", "1b", 0, 0, 0.5], ["Nb", "2g", 0, 0, 0.2491], ["Nb", "2h", 0.5, 0.5, 0.1258]], "relaxed_in": "r²SCAN", "starting_structure": "a calculated one from the Alexandria database"}, "ground_state": {"method": "r²SCAN", "program": "dft", "energy_above_hull_meV_per_atom": 7, "magnetic_order": "none"}, "notes_on_the_results": {"notes": ["The plasma frequency is 8.30 eV in the ab plane and 7.76 along c, with a root mean square of 8.12. On their own k-mesh, these sums have 1.35 states per eV and atom at the Fermi level.", "The resistivity times λ is 4.31 × 10⁻¹⁶ Ω m² in the ab plane and 5.25 along c, with a harmonic mean of 4.58."]}, "run_times": {"this_property": ["r²SCAN single point with band energies, 2 runs (8 atoms, 288 k-points): 14 s (bands at 70 k-points) and 19 s (bands at 156 k-points) on 4 vCPUs (AMD EPYC).", "r²SCAN single point with band energies, 8 runs (8 atoms, 288 k-points): from 8 s (bands at 320 k-points) to 21 s (bands at 1,155 k-points) on 16 vCPUs (AMD EPYC), summing to 1.9 min.", "BoltzTraP2, band interpolation and Boltzmann transport, 5 runs (8 atoms, 12 bands): from 9 s (156 irreducible k-points) to 48 s (2,310 irreducible k-points) on 4 vCPUs (AMD EPYC), summing to 94 s.", "Together these used 38 vCPU-minutes."]}}